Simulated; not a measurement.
{"formula": "Mo9O26", "space_group": "P2/c", "property": "Bader charges", "method": {"name": "r²SCAN+U (U = 2.7 eV on Mo), with Bader's analysis of the density", "program": "our DFT code", "known_error": "In our tests on over 100 crystals, our DFT code's and VASP's mean charges of an element differed by 0.01 e in the median, and by about 0.3 e at most, in perchlorates, where our DFT code's match a calculation with all the electrons."}, "notes": ["Sites are numbered by element in the order of the structure's list, and are given only where an element's atoms differ by 0.05 e or more.", "A Bader charge is not an oxidation state: in a salt it's usually smaller, and in an alloy it also counts how the atoms share the space.", "Our own script averages the atoms' charges, and gives any maximum of the density on a bond between two like atoms of a non-metal or metalloid to those atoms.", "The remaining notes are on the crystal's structure and ground state.", "r²SCAN+U can choose the wrong magnetic order, or give one to a crystal that really has none."], "caution": "The crystal's structure or ground state is in some doubt; see the notes after the results.", "structure": {"cell": {"a": 14.616, "b": 4.058, "c": 16.973, "beta": 95.32}, "sites": [["Mo", "2e", 0, 0.0827, 0.25], ["Mo", "4g", 0.1108, 0.0818, 0.9555], ["Mo", "4g", 0.221, 0.0858, 0.6613], ["Mo", "4g", 0.3345, 0.0872, 0.3671], ["Mo", "4g", 0.4526, 0.0916, 0.5819], ["O", "2a", 0, 0, 0], ["O", "2e", 0, 0.5007, 0.25], ["O", "4g", 0.0598, -0.0028, 0.3539], ["O", "4g", 0.1149, 0.011, 0.7059], ["O", "4g", 0.1146, 0.5007, 0.9578], ["O", "4g", 0.1728, 0.0096, 0.561], ["O", "4g", 0.2282, 0.4945, 0.164], ["O", "4g", 0.234, 0.004, 0.4181], ["O", "4g", 0.2877, 0.0132, 0.2674], ["O", "4g", 0.3396, 0.4925, 0.8711], ["O", "4g", 0.347, 0.0106, 0.623], ["O", "4g", 0.4208, 0.0024, 0.4705], ["O", "4g", 0.4538, 0.4876, 0.0777], ["O", "4g", 0.4604, 0.0111, 0.8359]], "relaxed_in": "r²SCAN+U (U = 2.7 eV on Mo)", "starting_structure": "a calculated one from the Materials Project"}, "values": {"mean_charges_e": {"Mo": 2.86, "O": -0.99}, "charges_of_unlike_sites_e": {"Mo1": 2.77, "Mo2": 2.84, "Mo3": 2.88, "Mo4": 2.9, "Mo5": 2.88, "O1": -1.02, "O2": -0.9, "O3": -1.03, "O4": -1.02, "O5": -0.9, "O6": -1.02, "O7": -0.9, "O8": -1.03, "O9": -1.01, "O10": -0.91, "O11": -1.02, "O12": -1.16, "O13": -0.92, "O14": -0.99}, "mean_basin_volumes_Å3": {"Mo": 9.2, "O": 15.1}}, "ground_state": {"method": "r²SCAN+U", "program": "our DFT code", "energy_above_hull_meV_per_atom": 0, "magnetic_order": "ferrimagnetic", "kind_of_order_is_decided_in_this_method": false}, "notes_on_the_results": {"notes": ["The basins leave out 5% of the cell, where the density is under 0.001 electrons per bohr³.", "The remaining notes are on the crystal's structure and ground state.", "The magnetic order is undecided, since the lowest states are too close to rank with confidence.", "Where a spin is spread over several atoms, as here, the gap in r²SCAN+U was mostly from a tenth to nearly all of HSE06's in our tests."]}, "run_times": {"this_property": ["Our DFT code, r²SCAN+U single point with Bader charges (70 atoms, 48 k-points, spin-polarised): 5.4 min on 16 vCPUs (AMD EPYC)."]}}